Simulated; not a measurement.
{"formula": "Fe3Ga", "space_group": "Pm-3m", "property": "dilute substitutional solute", "of": {"solute": "Zr"}, "method": {"name": "r²SCAN supercell, relaxed in a fixed cell and corrected for its strain", "program": "dft", "known_error": "In pure non-magnetic metals, plain r²SCAN missed 22 measured heats of solution by 0.13 eV on average and up to 0.5, 32 changes of volume by 0.6 Å³ and up to 3.8, with transition metals' the worst, and 18 bindings with a vacancy by 0.07 eV and up to 0.2, and all three heats at saturation were 0.3 to 0.7 eV too high; no compound was checked; no magnet was checked in this functional."}, "notes": ["Those differ slightly, which adds to the error of any difference between the runs, and can by itself fail a check.", "One atom of Zr took the place of one of Fe or Ga in a ferromagnetic supercell of 64 atoms that repeats every 10.3 Å, and the atoms were relaxed in the fixed cell. Each of two unlike sites was calculated.", "The remaining notes are on the crystal's structure and ground state.", "r²SCAN can give a metal moments that are too large, or that the real one lacks, and can choose the wrong order."], "values": {"replaces": "Fe", "heat_of_solution_from_its_element_eV": 0.91, "chemical_potential_of_the_replaced_atom_for_that_heat_from_its_element_eV": -0.14, "heat_of_solution_at_saturation_eV": 2.06, "change_of_volume_Å3_per_solute_atom": 12.1, "solute_moment_μB": -0.5}, "structure": {"cell": {"a": 3.642}, "sites": [["Fe", "3c", 0, 0.5, 0.5], ["Ga", "1a", 0, 0, 0]], "relaxed_in": "r²SCAN", "starting_structure": "a measured one from the Crystallography Open Database"}, "ground_state": {"method": "r²SCAN", "program": "dft", "energy_above_hull_meV_per_atom": 0, "magnetic_order": "ferromagnetic"}, "notes_on_the_results": {"notes": ["Its heat of solution on Fe is 0.91 eV, counted from ω-Zr (space group P6/mmm, lower in r²SCAN than its usual form). That is for the growth of the host that favours the solute most, with a chemical potential, counted from the element at 0 K, of −0.14 eV for Fe, in equilibrium with solid Fe₃Ga₄ from the Materials Project. The heat would be 1.50 eV on Ga, in the growth that favours each. So those differences needn't be site preferences. The Zr prefers the site of Fe to that of Ga by 0.96 eV where the host is grown poorest in Fe, and the site of Fe to that of Ga by 0.47 eV where it is poorest in Ga. At saturation the heat on Fe is 2.06 eV, with chemical potentials, counted from the elements at 0 K, of −1.03 eV for Zr and −0.02 eV for Fe, in equilibrium with solid Fe₅Ga (structure by analogy) and solid Zr₃Ga₅ from the Materials Project. That heat depends on how stable solid Fe₅Ga really is, for which only a predicted structure was used. The higher the heat at saturation, the less dissolves.", "With the Zr on Fe, relaxing moves the nearest atoms: 8 Fe by 0.08 Å outwards; 4 Ga by 0.12 Å outwards. The Zr stays on the site, and as nearest neighbours has 8 Fe at 2.66 Å and 4 Ga at 2.70 Å. By the cell's stress and the host's bulk modulus, each atom of Zr would swell the crystal by 12.1 Å³, or 100% of a mean atom's volume. For the fixed cell's strain, 0.07 eV has been taken off its energy there. For a large misfit, larger cells changed the heats by up to 0.2 eV in our three tests, and may change them by more. The Zr has a moment of 0.45 μB, against the host's. It changes the crystal's net moment by −4.21 μB.", "On Ga the Zr would change the volume by +8.9 Å³, has a moment of 0.52 μB against the host's, and has 12 Fe at 2.65 Å.", "No site between the atoms was calculated. Each cell was relaxed again after the Zr had been pushed 0.3 Å off its place, so that no symmetry could hold it. That gained no more than 0.02 eV. A lower form may still have been missed. Zero-point motion and the entropy of vibrations are left out."]}, "run_times": {"this_property": ["Choice of a supercell: 3 s on 16 vCPUs (AMD EPYC).", "r²SCAN single point, 3 runs (4 atoms, 3,456 k-points, spin-polarised): 10 to 12 s each on 4 vCPUs (AMD EPYC), summing to 34 s.", "r²SCAN single point, 4 runs (64 atoms, spin-polarised): from 29 s (3×3×3 k-mesh) to 2.8 min (6×6×6 k-mesh) on 16 vCPUs (AMD EPYC), summing to 5.6 min.", "r²SCAN relaxation in a fixed cell, 6 runs (64 atoms, 3×3×3 k-mesh, spin-polarised): from 42 s (4 steps) to 5.5 min (5 steps) on 16 vCPUs (AMD EPYC), summing to 13 min.", "r²SCAN single point, 2 runs (64 atoms, 3×3×3 k-mesh, spin-polarised): 2.2 to 2.4 min each on 16 vCPUs.", "Together these used 6.3 vCPU-hours.", "Its runs, timed or not, include those on the perfect crystal, but not any shared ones behind its elements' energies and its competing phases."]}}